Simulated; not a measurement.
{"formula": "NbVPt6", "space_group": "P4/mmm", "property": "Bader charges", "method": {"name": "r²SCAN, with Bader's analysis of the density", "program": "our DFT code", "known_error": "In our tests on over 100 crystals, our DFT code's and VASP's mean charges of an element differed by 0.01 e in the median, and by about 0.3 e at most, in perchlorates, where our DFT code's match a calculation with all the electrons."}, "notes": ["A Bader charge is not an oxidation state: in a salt it's usually smaller, and in an alloy it also counts how the atoms share the space.", "Our own script averages the atoms' charges, and gives any maximum of the density on a bond between two like atoms of a non-metal or metalloid to those atoms.", "Electrons between the atoms, as in an electride, count as an atom's unless the density has a maximum there.", "The values leave out spin–orbit coupling.", "The remaining notes are on the crystal's structure and ground state.", "r²SCAN can give a metal moments that are too large, or that the real one lacks, and can choose the wrong order."], "structure": {"cell": {"a": 3.948, "c": 7.869}, "sites": [["Nb", "1a", 0, 0, 0], ["V", "1b", 0, 0, 0.5], ["Pt", "1c", 0.5, 0.5, 0], ["Pt", "1d", 0.5, 0.5, 0.5], ["Pt", "4i", 0, 0.5, 0.2488]], "relaxed_in": "r²SCAN", "starting_structure": "a calculated one from the Alexandria database"}, "values": {"mean_charges_e": {"Nb": 1.73, "V": 1.37, "Pt": -0.52}, "mean_basin_volumes_Å3": {"Nb": 11.5, "V": 9.6, "Pt": 16.9}}, "ground_state": {"method": "r²SCAN", "program": "our DFT code", "energy_above_hull_meV_per_atom": 36, "magnetic_order": "ferromagnetic"}, "run_times": {"this_property": ["Our DFT code, r²SCAN single point with Bader charges (8 atoms, 784 k-points, spin-polarised): 93 s on 4 vCPUs (Intel Xeon)."]}}